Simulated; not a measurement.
{"formula": "CoInTiS3", "space_group": "P2_1/m", "property": "Bader charges", "method": {"name": "r²SCAN, with Bader's analysis of the density", "program": "our DFT code", "known_error": "In our tests on over 100 crystals, our DFT code's and VASP's mean charges of an element differed by 0.01 e in the median, and by about 0.3 e at most, in perchlorates, where our DFT code's match a calculation with all the electrons."}, "notes": ["Sites are numbered by element in the order of the structure's list, and are given only where an element's atoms differ by 0.05 e or more.", "A Bader charge is not an oxidation state: in a salt it's usually smaller, and in an alloy it also counts how the atoms share the space.", "Our own script averages the atoms' charges, and gives any maximum of the density on a bond between two like atoms of a non-metal or metalloid to those atoms.", "The remaining notes are on the crystal's structure and ground state.", "A non-collinear magnetic order, of which none was calculated, may be lower.", "r²SCAN's large moments can open a gap in a chalcogenide or pnictide of Fe, Co or Ni that is really a metal, as FeSe is, though a real gap may also be over twice as wide.", "r²SCAN can choose the wrong magnetic order, or give one to a crystal that really has none.", "r²SCAN puts the magnetic metals Cr, Fe and Co too low in energy beside many of their compounds, so this crystal's energy above the hull may be too high."], "caution": "The crystal's structure or ground state is in some doubt; see the notes after the results.", "structure": {"cell": {"a": 7.755, "b": 3.497, "c": 10.031, "beta": 115.28}, "sites": [["Co", "2e", 0.0627, 0.25, 0.1158], ["In", "2e", 0.3269, 0.25, 0.7814], ["Ti", "2e", 0.7115, 0.25, 0.6643], ["S", "2e", 0.0783, 0.25, 0.3425], ["S", "2e", 0.5457, 0.25, 0.3847], ["S", "2e", 0.7686, 0.25, 0.9173]], "relaxed_in": "r²SCAN", "starting_structure": "a calculated one from the Alexandria database"}, "values": {"mean_charges_e": {"Co": 0.62, "In": 0.7, "Ti": 1.77, "S": -1.03}, "charges_of_unlike_sites_e": {"S1": -1.01, "S2": -1.1, "S3": -0.98}, "mean_basin_volumes_Å3": {"Co": 11.9, "In": 28.3, "Ti": 9.1, "S": 24.6}}, "ground_state": {"method": "r²SCAN", "program": "our DFT code", "energy_above_hull_meV_per_atom": 73, "magnetic_order": "antiferromagnetic"}, "notes_on_the_results": {"notes": ["The remaining notes are on the crystal's structure and ground state.", "The crystal's relaxation moved far from the starting structure."]}, "run_times": {"this_property": ["Our DFT code, r²SCAN single point with Bader charges (12 atoms, 192 k-points, spin-polarised): 64 s on 16 vCPUs (AMD EPYC)."]}}